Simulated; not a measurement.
{"film": "amorphous In–Ga–Zn oxide (In:Ga:Zn = 5:1:6)", "defect": "one N in place of an O", "series": "N atoms in place of O in amorphous In–Ga–Zn oxide (In:Ga:Zn = 5:1:6), from site to site", "method": "Plane-wave PAW DFT in our DFT code, at the one k-point (¼, ¼, ¼) and at the film's own fixed lattice. r²SCAN found the structures, with the middle of a smooth cutoff at 330 eV in the searches and then at 540 eV. HSE06, DD-PBE0 and HISS are single points at those structures, at 510 eV. DD-PBE0 has 1/ε∞ = 0.256 of exact exchange, by the film's calculated ε∞, and HISS is a double range-separated hybrid. An even number of electrons was relaxed without spin, and then tested for a lower magnetic state in r²SCAN, but not in the hybrids. \"HSE06, relaxed\" is no single point, but has each structure converged again in HSE06. At each charge DFT relaxed starting structures about the site. Where a first round of those gave a form of the wanted sort, with an even number of electrons, a learned potential proposed more. The lowest form of that sort was taken, which needn't be the lowest in the cell. Where hops were searched, it then settled, step by step, into any lower minimum that it reaches with its charge kept, either over less than 0.2 eV or, if that minimum is no hop away, by a way no higher than its lowest hop. The film wasn't annealed about it. At −1 it's the ion N³⁻ at the chosen O's site, or within 2.5 Å of it. At 0 that N has one hole, and at +1 it's bonded to a neighbouring O, wherever the two then lie. A lone N with two holes, or one that is bonded to several O, wasn't searched. A single hole counts as trapped if two atoms have at least 0.45 of its spin in r²SCAN, by Hirshfeld's moments. r²SCAN tends to spread a hole, and to distort the film too little about it. It may find none where a hybrid would, and the hybrids' single points may bind one too weakly. That, or a missed form, would make the correlation energy U too low. A formation energy has the Fermi level at the same method's conduction edge, counts N from ½N₂ and O from ½O₂ at rest, and has Kumagai and Oba's correction for a charge's images. A level (q/q′) is the Fermi level at which those charges' lowest forms tie. Unless they say otherwise, levels are counted from the same method's conduction edge in the perfect cell, with its atoms at rest, so a positive one is in the band. The valence edge is that cell's highest filled level, and a level under it means that the holes would rather be in the band. Two charges' forms may lie at different places, and what is calculated from both then includes the energy of that move. The edges are from a 2×2×2 mesh through Γ. Electrons that spread over more than a quarter of the atoms are the band's, and give no value. Atoms' charges and spins, lengths and harmonic wavenumbers are r²SCAN's, the last with all but the defect's own atoms held. A free energy adds the ideal gases, those atoms' modes and an O₂'s spin states, less the chosen O's three modes for each O of the film that those atoms include or replace, and no other change in the film's vibrations or edges. To see whether the glass itself had relaxed, each of r²SCAN's forms was undone and relaxed, which can miss a gain. A form one hop away wasn't, and may include one. It's the end of a hop that was recorded, and others may end lower. In, Ga and Zn count as bonded to O, F or N within 2.65, 2.35 and 2.5 Å, and to Cl within 0.35 more. Two anions are bonded within 2.1 Å, or 2.3 with Cl. A metal's count of O leaves out an added O₂. Its bond to O is broken or made if it passes that length by 0.15 Å on both sides. Coordinates are in Å from the middle of the defect's anions, or from the O that has most of a lone hole, as are a form's distances to the chosen site and to other forms. The film's change leaves out any atom that is added or taken out, with its bonds.", "film's_making": "The film is modelled by 7 cubic, periodic and stoichiometric cells of 162 atoms, with no surface and no hydrogen of their own. A learned potential cooled each from a melt, at 10 K/ps from 1,900 to 700 K, at no pressure. 1 more of this film's cells was dropped for beginning to crystallise. r²SCAN relaxed the cells to zero pressure, though a cube keeps a shear stress of about 1 GPa, and aged them: it put a vacancy (neutral, and +2) or a proton at each O, or a hydride beside each metal atom, relaxed, undid that and relaxed again, and kept any form that was over 0.04 eV lower with no O–O or metal–metal bond. A wider search can still find lower ones. A sputtered or ALD film isn't made so, and its structure may differ.", "known_errors": "At 30 sites of ten such defects in three compositions, r²SCAN's search was repeated with up to twice the starts and other random shakes. Of their 55 forms, 51 kept their energy within 0.05 eV. The other four differed by 0.3 to 0.5 eV (20 to 35% of r²SCAN's mean gap), two each way, so a search can miss a lower form. In cells four times as large, relaxed again in r²SCAN at the lower cutoff and with no new search, 55 formation energies moved by 0.13 eV, and 39 levels by 0.12 (root mean squares; both about 9% of that gap). Those of charged added O, of two holes and of two trapped electrons moved by up to 0.5. At the same structures, 16 r²SCAN levels differed in VASP by 0.04 eV, and 47 formation energies by 0.08 (root mean squares; 3 and 6% of that gap). From each method's conduction edge, 27 two-electron levels of added O, and of N, F or Cl in an O's place, lay on average 0.60 eV higher in r²SCAN than in the RPA with G₀W₀'s edge, and 0.42 higher in HSE06 (20 and 14% of G₀W₀'s gap). DD-PBE0's and HISS's differed from the RPA's by 2 and 4% of it (root mean squares).", "lab_check": "No energy or level of this defect in an amorphous film was compared with a measurement, so those and their trends with composition are unchecked. In crystals, the enthalpies of making Zn₃N₂, GaN and InN from their metals' oxides and N₂, with O₂ given off, were compared with measured ones, at 298 K and with r²SCAN's harmonic modes. HSE06's were 8% too low (0.39 eV for each N; a root mean square), which misses our bar of 0.2 eV, DD-PBE0's 8%, r²SCAN's 6% and HISS's 3%. HSE06's changes between metals were off by 22% of the measured changes, within our bar of 50%. In crystalline ZnO, the (0/−1) level's depth under the conduction edge was compared with a measured optical threshold. HSE06's was 45% too shallow (0.95 eV), which misses our bar of 0.3 eV, r²SCAN's 72%, DD-PBE0's 30% and HISS's 27%, though a threshold can overstate a level's depth. There HSE06 puts most of the neutral form's hole on N, as is observed. The level's change between oxides is unchecked. HSE06's gap of amorphous InGaZnO₄ is 21% under measured ones, and DD-PBE0's and HISS's are 8 to 9% over.", "cell": {"atoms": "In30 Ga6 Zn36 O90", "side_Å": 12.75, "film's_density_g/cm³": 6.14}, "site": "cell 4, site 81 (In2Zn2), an O that was chosen at random, apart from its cell's others", "that_O_in_the_perfect_film": {"its_metals_(and_how_many_O_each_has)": "Zn at 2.02 Å (4 O), In at 2.14 Å (5 O), Zn at 2.24 Å (5 O), In at 2.36 Å (6 O)", "Bader_charge_e": -1.3, "electron's_potential_energy_over_the_mean_at_O_eV": 0.28, "atoms_within_3.5_Å_of_it_xyz": "O 0.00 0.00 0.00; Zn -1.53 -0.22 1.30; In 1.06 -1.56 1.03; Zn 1.55 1.52 0.57; In 0.47 0.43 -2.28; Zn -1.28 2.32 -0.01; O 1.71 0.11 2.16; O -1.25 1.60 -1.89; O 1.86 1.80 -1.40; O -0.63 -2.76 1.33; O 1.09 -1.61 -2.56; O 0.37 3.14 0.72; O -2.46 1.64 1.38; O 2.65 -1.92 -0.27; O -1.04 -0.62 3.17; O -3.23 -1.10 0.75"}, "cell's_gap_eV": {"r²SCAN": 1.13, "HSE06": 2.22, "DD-PBE0": 2.97, "HISS": 3.11, "HSE06, relaxed": 2.28}, "calculated_static_permittivity_in_the_correction": 13.6, "charges": [{"charge": "+1", "starting_structures": "42", "it_is": "N bonded to an O", "bonds": ["O–N at 1.510 Å"], "its_anions": [{"atom": "O", "its_metals_(and_how_many_O_each_has)": "Zn at 2.03 Å (4 O), In at 2.23 Å (4 O)", "Bader_charge_e": -0.88}, {"atom": "N", "its_metals_(and_how_many_O_each_has)": "Zn at 1.98 Å (3 O), In at 2.16 Å (5 O), In at 2.21 Å (4 O)", "Bader_charge_e": -0.85}], "from_the_chosen_site_Å": 1.08, "film's_change": {"furthest_move": "O by 2.74 Å", "move_over_0.5_Å": "1 O and 1 Zn", "bonds_broken": "2 In–O and 2 Zn–O", "bonds_made": "1 In–O and 2 Zn–O"}, "atoms_within_3.5_Å_xyz": "O 0.06 -0.63 0.41; N -0.06 0.63 -0.41; Zn -0.36 2.16 0.79; Zn -1.02 -0.43 2.12; In 1.50 0.49 -1.91; In -1.77 0.28 -1.76; In 1.72 -1.58 1.55; O -1.67 1.51 2.11; O -0.18 -0.54 -3.08; O 1.98 -1.64 -1.96; O -2.65 -1.29 1.43; Zn 2.67 1.72 1.24; O 2.84 1.73 -0.73; O -2.55 -1.64 -1.72; Zn -3.23 0.65 1.17", "its_own_atoms'_wavenumbers_cm⁻¹": [783, 623, 498, 391, 323, 247], "highest_filled_Kohn–Sham_level,_where_it's_over_the_valence_edge_and_lies_at_the_defect,_from_the_conduction_edge_eV": {"HSE06": -2.02, "DD-PBE0": -2.77, "HISS": -2.88, "HSE06, relaxed": -1.97}, "formation_energy_eV": {"r²SCAN": 4.47, "HSE06": 4.65, "DD-PBE0": 5.0, "HISS": 5.35, "HSE06, relaxed": 4.65}, "of_which_the_images'_correction_in_r²SCAN_eV": 0.12, "to_add_for_a_free_energy_eV": {"against": "1 bar of N₂ and 0.2 bar of O₂", "100 °C": -0.03}}, {"charge": "0", "starting_structures": "8, of which 1 shared their charge with a band, or had no bond to hold it", "its_anions": [{"atom": "N", "its_metals_(and_how_many_O_each_has)": "Zn at 2.00 Å (3 O), In at 2.19 Å (4 O), Zn at 2.27 Å (4 O), Zn at 2.37 Å (4 O), In at 2.54 Å (5 O)", "Bader_charge_e": -1.2, "spin": 0.7}], "atoms_with_at_least_0.1_of_the_hole's_spin": [{"atom": "N", "its_metals_(and_how_many_O_each_has)": "Zn at 2.00 Å (3 O), In at 2.19 Å (4 O), Zn at 2.27 Å (4 O), Zn at 2.37 Å (4 O), In at 2.54 Å (5 O)", "Bader_charge_e": -1.2, "spin": 0.7, "is_the_defect's_own_atom": true}], "from_the_chosen_site_Å": 0.17, "film's_change": {"furthest_move": "Zn by 0.14 Å"}, "atoms_within_3.5_Å_xyz": "N 0.00 0.00 0.00; Zn -1.51 -0.35 1.26; In 1.07 -1.69 0.89; Zn 1.68 1.46 0.45; Zn -1.14 2.08 -0.07; In 0.58 0.37 -2.44; O 1.75 0.00 2.03; O -1.17 1.45 -2.01; O 1.97 1.72 -1.52; O 0.48 3.04 0.64; O -2.44 1.53 1.31; O -0.60 -2.92 1.24; O 1.15 -1.70 -2.65; O -1.00 -0.77 3.12; O 2.71 -2.05 -0.37; O -3.20 -1.23 0.69", "formation_energy_eV": {"r²SCAN": 4.58, "HSE06": 4.67, "DD-PBE0": 4.68, "HISS": 4.79, "HSE06, relaxed": 4.65}}, {"charge": "−1", "starting_structures": "25", "it_is": "a nitride ion", "its_anions": [{"atom": "N", "its_metals_(and_how_many_O_each_has)": "Zn at 2.02 Å (3 O), Zn at 2.05 Å (3 O), In at 2.15 Å (4 O), In at 2.29 Å (5 O), Zn at 2.45 Å (4 O)", "Bader_charge_e": -1.54}], "from_the_chosen_site_Å": 0.25, "film's_change": {"furthest_move": "O by 0.75 Å", "move_over_0.5_Å": "1 O", "bonds_broken": "1 Zn–O"}, "atoms_within_3.5_Å_xyz": "N 0.00 0.00 0.00; Zn -1.59 -0.36 1.19; Zn 1.43 1.43 0.33; In 0.94 -1.70 0.92; In 0.35 0.22 -2.25; Zn -1.34 2.05 -0.10; O -1.39 1.43 -2.03; O 1.85 1.69 -1.59; O 0.27 3.03 0.60; O 1.75 -0.67 2.53; O -2.61 1.48 1.30; O -0.72 -2.99 1.25; O 2.54 -2.16 -0.38; O 0.97 -1.83 -2.66; O -1.19 -0.81 3.10", "its_own_atoms'_wavenumbers_cm⁻¹": [559, 473, 392], "highest_filled_Kohn–Sham_level,_where_it's_over_the_valence_edge_and_lies_at_the_defect,_from_the_conduction_edge_eV": {"r²SCAN": -0.59, "HSE06": -1.47, "DD-PBE0": -2.21, "HISS": -2.23, "HSE06, relaxed": -1.52}, "formation_energy_eV": {"r²SCAN": 4.37, "HSE06": 4.16, "DD-PBE0": 3.85, "HISS": 3.99, "HSE06, relaxed": 4.12}, "of_which_the_images'_correction_in_r²SCAN_eV": 0.11, "to_add_for_a_free_energy_eV": {"against": "1 bar of N₂ and 0.2 bar of O₂", "100 °C": -0.05}}], "between_the_charges'_forms_in_r²SCAN_Å": {"+1 and 0": 1.1, "+1 and −1": 1.2, "0 and −1": 0.2}, "levels_from_the_conduction_edge_eV": {"(+1/−1)": {"r²SCAN": -0.05, "HSE06": -0.25, "DD-PBE0": -0.57, "HISS": -0.68, "HSE06, relaxed": -0.27}, "(+1/0)": {"r²SCAN": 0.1, "HSE06": 0.03, "DD-PBE0": -0.31, "HISS": -0.55, "HSE06, relaxed": 0.0}, "(0/−1)": {"r²SCAN": -0.21, "HSE06": -0.52, "DD-PBE0": -0.83, "HISS": -0.8, "HSE06, relaxed": -0.54}}, "those_levels_over_the_valence_edge_eV": {"(+1/−1)": {"r²SCAN": 1.07, "HSE06": 1.98, "DD-PBE0": 2.39, "HISS": 2.44, "HSE06, relaxed": 2.01}, "(+1/0)": {"r²SCAN": 1.23, "HSE06": 2.25, "DD-PBE0": 2.66, "HISS": 2.56, "HSE06, relaxed": 2.28}, "(0/−1)": {"r²SCAN": 0.92, "HSE06": 1.71, "DD-PBE0": 2.13, "HISS": 2.31, "HSE06, relaxed": 1.74}}, "correlation_energy_U,_the_second_electron's_level_less_the_first's_eV": {"r²SCAN": -0.32, "HSE06": -0.54, "DD-PBE0": -0.52, "HISS": -0.25, "HSE06, relaxed": -0.54}, "stablest_of_these_charges_at_the_conduction_edge,_before_any_hop": {"r²SCAN": "−1", "HSE06": "−1", "DD-PBE0": "−1", "HISS": "−1", "HSE06, relaxed": "−1"}, "those_methods_agree_on_it": true, "formation_energy_of_this_site's_bare_vacancy,_before_any_settling_elsewhere,_by_charge_eV": {"+2": {"r²SCAN": 2.32, "HSE06": 2.54, "DD-PBE0": 3.21, "HISS": 3.58, "HSE06, relaxed": 2.58}, "0": {"r²SCAN": 3.06, "HSE06": 2.82, "DD-PBE0": 2.85, "HISS": 3.18, "HSE06, relaxed": 2.82}}, "energy_of_filling_it_from_½N₂,_with_electrons_at_the_conduction_edge_eV": {"from charge 0 to −1": {"r²SCAN": 1.3, "HSE06": 1.34, "DD-PBE0": 1.0, "HISS": 0.82, "HSE06, relaxed": 1.29}, "from charge +2 to −1": {"r²SCAN": 2.05, "HSE06": 1.62, "DD-PBE0": 0.64, "HISS": 0.42, "HSE06, relaxed": 1.54}}, "note_on_the_runs": "A run of rough relaxations has up to four, with the time of all and the steps of the longest.", "run_times": ["rough r²SCAN relaxations of a search, in our DFT code, 30 runs (162 atoms): 73 to 1,422 s each on 4 vCPUs (AMD EPYC, Intel Xeon).", "relaxations with a learned potential, and not DFT, 2 runs (162 atoms): 3 to 5 s each on one shared H100.", "r²SCAN relaxation and single point, in our DFT code, 3 runs (162 atoms): 199 to 356 s each on 8 vCPUs (AMD EPYC, Intel Xeon).", "single points in HSE06, DD-PBE0, HISS, with the search for lower states, in our DFT code, 3 runs (162 atoms): 38 to 103 s each on one H100.", "HSE06 relaxation and single point, in our DFT code, 3 runs (162 atoms): 29 to 96 s each on one H100.", "r²SCAN force constants by finite differences, in our DFT code, 3 runs (162 atoms): 148 to 384 s each on 8 vCPUs (AMD EPYC).", "the molecule N₂ in each method, with its modes, in our DFT code (2 atoms): 102 s on 8 vCPUs (AMD EPYC).", "the molecule O₂ in each method, in our DFT code (2 atoms): 66 s on one H200.", "rough r²SCAN relaxations of a search, in our DFT code (162 atoms): 12 s on one H200.", "r²SCAN relaxation and single point, in our DFT code (162 atoms): 12 s on one H200.", "single points in HSE06, DD-PBE0, HISS, with the search for lower states, in our DFT code (162 atoms): 39 s on one H200.", "HSE06 relaxation and single point, in our DFT code (162 atoms): 19 s on one H200.", "single points in r²SCAN, HSE06, DD-PBE0, HISS, with the search for lower states, in our DFT code (162 atoms): 144 s on one H200.", "single points in HSE06, with the search for lower states, in our DFT code (162 atoms): 42 s on one H200."]}